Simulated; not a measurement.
{"formula": "La15Y4In", "space_group": "P4/mmm", "property": "magnetic ground state among collinear orders", "method": {"name": "r²SCAN", "program": "dft", "known_error": "On metals with no moment on V to Ni or in an f shell in our tests, it told rightly whether a magnet has a net moment or is an antiferromagnet in 4 of 7, gave moments to 7 of 18 that have no magnetic order, and made weak magnets' moments several times too large. Its competing phases and elements may have used any of our builds. Put on one zero, their energies agreed within 0.13 meV per atom in nine of ten, but about one magnetic run in fifty ended in another state."}, "notes": ["The moments are spins alone, and a site's is that within a sphere whose radius is about 0.4 of its atom's shortest bond.", "A label such as La1 counts that element's sites, in the structure's order.", "r²SCAN can give a metal moments that are too large, or that the real one lacks, and can choose the wrong order."], "caution": "Some of these results are doubtful; see the notes after them.", "values": {"magnetic_order": "antiferromagnetic", "kind_of_order_is_decided_in_this_method": true, "net_moment_μB_per_formula_unit": 0.0, "site_moments_μB": {"La1": [0.4, -0.4], "La3": [0.07, -0.07], "La5": [0.16, -0.16], "Y1": [0.13, -0.13]}, "list_of_orders": [{"order": "the ground state's order (spins opposed in all of the La1–La5 pairs at 3.64 Å)", "energy_meV_per_magnetic_atom": -151}, {"order": "parallel spins on La1 and La5 with Y1 opposed (0.2 μB on only 1/3 of the La)", "energy_meV_per_magnetic_atom": -109}, {"order": "spins opposed in all of the La1–La5 pairs at 3.64 Å (0.5 μB on only half of the Y)", "energy_meV_per_magnetic_atom": -17.6}, {"order": "spins opposed in all of the La1–La5 pairs at 3.64 Å and all of the La2–La4 pairs at 3.73 Å (0.2 μB on Y)", "energy_meV_per_magnetic_atom": 0}]}, "structure": {"cell": {"a": 5.265, "c": 26.111}, "sites": [["La", "1a", 0, 0, 0], ["La", "2e", 0, 0.5, 0.5], ["La", "2g", 0, 0, 0.1976], ["La", "2g", 0, 0, 0.3991], ["La", "4i", 0, 0.5, 0.0963], ["La", "4i", 0, 0.5, 0.2984], ["Y", "2h", 0.5, 0.5, 0.1994], ["Y", "2h", 0.5, 0.5, 0.3994], ["In", "1c", 0.5, 0.5, 0]], "relaxed_in": "r²SCAN", "starting_structure": "a calculated one from the Alexandria database"}, "ground_state": {"method": "r²SCAN", "program": "dft", "energy_above_hull_meV_per_atom": 15}, "notes_on_the_results": {"notes": ["By their coarse meshes of k-points, the list's energies can be several meV off.", "This is the lowest state found from 79 collinear starts. The list's distances and energies, per magnetic atom, are from rougher runs with fewer k-points, on the structure relaxed from parallel spins. With the two compared states relaxed and with the full k-points, this state lies 166 meV per magnetic atom below the state that parallel spins led to. Some spins of a parallel start turned over by themselves, so there is no relaxed parallel state to compare with. The list leaves out the state without moments, which lies at +254. The atoms that count as magnetic here are 7% of the La."]}}